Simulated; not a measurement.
{"formula": "Ba2NpO3N", "space_group": "Immm", "property": "relaxed structure and formation energy", "method": {"name": "r²SCAN", "program": "dft", "known_error": "On compounds of Pa to Cm in our tests, with or without rVV10, it missed over 50 measured formation enthalpies by 0.07 to 0.08 eV per atom and 147 volumes by 2.2% on average."}, "notes": ["A learned potential took the relaxation's first steps, and DFT finished it. No distortion of lower symmetry was looked for, except any that an order of spins or orbitals brings, so the crystal may be unstable against one.", "The values with spin–orbit coupling rest on a further run, with no atom moved and the spins started along c. All the others leave it out. With Pa to Cm we haven't tested the coupling's effect on the formation energy against measurement, and it can differ much between functionals and between programs.", "The hull is built from a list of measured and predicted phases of these elements, in the same method. Most of those were relaxed by a learned potential and then loosely by DFT, which in a few left the potential's cell as it was.", "In our tests the cohesive energies of Th to Cm missed by up to 1 eV per atom.", "A label such as O1 counts that element's sites, in the structure's order.", "The formation energy is relative to bcc Ba, α-Np, O₂ molecules and N₂ molecules.", "Our list of phases has no other structure of this formula, so none was compared.", "A partly filled 5f shell has several states in r²SCAN, and a calculation can end in one that is up to 0.1 eV per atom above the lowest, with another gap and another ranking of the magnetic orders.", "The moments on neptunium are the spins alone, without the orbital moment, which opposes the spin and is usually as large or larger. The real moments on neptunium, and their order, may be quite different, or they may vanish.", "Neptunium has no stable isotope, so this crystal is radioactive.", "Its gap is called direct or indirect in the zone of the magnetic cell, which is twice as large as the crystal's primitive cell and folds its bands. r²SCAN puts the filled 5f levels of neptunium too high and the empty ones too low, so the real gap may be much wider than r²SCAN's, as it was by 1.5 to 2 eV in our tests of three dioxides.", "With spin–orbit coupling a gap in r²SCAN is usually too narrow, so it needn't be nearer the real one than the gap without.", "r²SCAN can choose the wrong magnetic order, or give one to a crystal that really has none."], "caution": "Some of these results are doubtful; see the notes after them.", "structure": {"cell": {"a": 4.234, "b": 4.449, "c": 13.597}, "sites": [["Ba", "4i", 0, 0, 0.3526], ["Np", "2a", 0, 0, 0], ["O", "2d", 0.5, 0, 0.5], ["O", "4i", 0, 0, 0.1616], ["N", "2b", 0, 0.5, 0.5]], "relaxed_in": "r²SCAN", "before_relaxation": {"source": "a calculated one from the Alexandria database", "space_group": "Immm", "cell": {"a": 4.297, "b": 4.423, "c": 13.723}, "sites": [["Ba", "4i", 0, 0, 0.3538], ["Np", "2a", 0, 0, 0], ["O", "2d", 0.5, 0, 0.5], ["O", "4i", 0, 0, 0.1595], ["N", "2b", 0, 0.5, 0.5]]}}, "values": {"formation_energy_eV_per_atom": -2.733, "energy_above_hull_meV_per_atom": 11, "cohesive_energy_eV_per_atom": 5.84, "band_gap_eV": 0.82, "gap_is_direct": false, "least_direct_gap_eV": 0.96, "density_g_per_cm3": 7.44, "volume_Å3_per_atom": 18.29, "magnetic_order": "antiferromagnetic", "kind_of_order_is_decided_in_this_method": true, "net_moment_μB_per_formula_unit": 0.0, "formation_energy_with_spin_orbit_eV_per_atom": -2.752, "band_gap_with_spin_orbit_eV": 0.49, "dimensions_of_bonding": 3, "is_polar": false, "nearest_neighbours_Å": {"Np–N": 2.12, "Np–O": 2.2, "Ba–O": 2.6}, "neighbours": {"Ba": "7 O (1 at 2.60, 2 at 2.91 and 4 at 3.08 Å) and 2 N at 2.99 Å", "Np": "2 N at 2.12 Å and 4 O (2 at 2.20 and 2 at 2.22 Å) [NpN₂O₄ octahedron]", "O1": "2 Np at 2.22 Å (180° apart) and 4 Ba at 2.91 Å", "O2": "1 Np at 2.20 Å and 5 Ba (1 at 2.60 and 4 at 3.08 Å)", "N": "2 Np at 2.12 Å (180° apart) and 4 Ba at 2.99 Å"}, "shortest_distances_of_other_pairs_Å": {"Ba–Np": 3.67}, "lowest_mixture_of_other_formulas": [{"formula": "Ba2NpO2N2", "space_group": "I4/mmm", "share_of_atoms": 0.5, "formation_energy_eV_per_atom": -2.248, "structure_is_by_analogy": true}, {"formula": "BaNpO3", "space_group": "Pnma", "share_of_atoms": 0.357, "formation_energy_eV_per_atom": -3.433, "structure_is_by_analogy": true}, {"formula": "BaO", "space_group": "Fm-3m", "share_of_atoms": 0.143, "formation_energy_eV_per_atom": -2.759, "structure_is_from": "the Materials Project"}], "energy_above_that_mixture_meV_per_atom": 11}, "notes_on_the_results": {"notes": ["Through its 7 O and 2 N, Ba shares faces with 5 Ba and 4 Np, edges with 4 Ba, and corners with 8 Ba and 1 Np. Through its 4 O and 2 N, Np shares faces with 8 Ba, and corners with 2 Ba and 4 Np (Np–N/O–Np 180°).", "In its magnetic order, a distortion shifts atoms by up to 0.04 Å, which is averaged out in the structure that is given."]}, "run_times": {"relaxation_and_ground_state": ["The learned potential PET-OMat, first guess at the structure, which DFT may not use (7 atoms): 7 s on 4 vCPUs (Intel Xeon).", "r²SCAN single point, 7 runs (7 atoms): from 12 s to 23 s (both of those: 72 k-points, spin-polarised) on 4 vCPUs, summing to 2.2 min.", "r²SCAN single point, 12 runs (spin-polarised): from 8 s (14 atoms, 196 k-points, light settings) to 76 s (14 atoms, 240 k-points, light settings) on 16 vCPUs, summing to 6.1 min.", "r²SCAN relaxation, 3 runs (spin-polarised): from 55 s (7 atoms, 288 k-points, 7 steps) to 2.9 min (14 atoms, 144 k-points, 7 steps) on 16 vCPUs, summing to 5.8 min.", "r²SCAN single point with band energies, 3 runs (14 atoms, spin-polarised): from 20 s (60 k-points, bands at 13 k-points) to 53 s (144 k-points, bands at 64 k-points) on 16 vCPUs, summing to 1.8 min.", "r²SCAN+SOC single point with band energies, 2 runs (14 atoms, 60 k-points): 78 s (bands at 13 k-points) and 4.7 min (with a search for the band edges over many further k-points) on 16 vCPUs (AMD EPYC).", "Together these used 5.4 vCPU-hours."]}}